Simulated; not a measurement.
{"formula": "HfSnGe2O7", "space_group": "C2", "property": "orbital make-up of the electronic states", "method": {"name": "r²SCAN, with Löwdin's projections of the states", "program": "our DFT code", "known_error": "In our tests on 61 crystals, our DFT code and VASP agreed within 0.05 eV on a centre and 1 point on a share nine times in ten, but another choice of orbitals often changes a share by 10 to 60% of itself, and typically moves a centre by 0.1 eV, or by 0.3 for an early metal's d and 0.7 for a metal's p."}, "notes": ["Our DFT code projects the states on free atoms' orbitals, made orthogonal by Löwdin's method, and our own script averages over energy, so counts and shares are approximate.", "A shell's centre is the mean energy of the middle 80% of its filled states, over all its element's atoms, and its marks are the means around their 10% and 90% points. Its count includes its share of the bonds, so a formally empty shell has one too.", "What a shell has below the lowest energy that is counted, as in the 2s bands of N, O and F, is left out, so its count can be short.", "Energies are from the valence-band top, and states are counted down to −12 eV, or −17 for Sn 5s and Ge 4s. A shell may have gaps between its marks, so its centre is a mean and needn't be a level. Weight in a distant band can pull a mark far out, and the centre too.", "The shares of the highest filled and the lowest empty state are means over any states that are degenerate with them. Those within 0.3 eV can differ, since a flatter band nearby can outweigh that state.", "The rest of the states lies in shells that aren't named, such as most elements' outer s, or in no orbital, as between the atoms. Most metals' empty p shells aren't projected on, so their neighbours' counts and shares take in part of that weight.", "These states are calculated without spin–orbit coupling, which would split Hf 5d and Sn 5p.", "The remaining notes are on the crystal's structure and ground state.", "The gap in r²SCAN is typically 20 to 30% too narrow, by our tests."], "values": {"filled_shells": {"Hf 5d": {"electrons_per_atom": 1.7, "centre_eV": -4.65, "lower_mark_eV": -7.2, "upper_mark_eV": -2.5}, "Sn 5s": {"electrons_per_atom": 1.8, "centre_eV": -3.44, "lower_mark_eV": -7.6, "upper_mark_eV": -0.1}, "Sn 5p": {"electrons_per_atom": 0.9, "centre_eV": -4.11, "lower_mark_eV": -6.2, "upper_mark_eV": -1.5}, "Ge 4s": {"electrons_per_atom": 0.5, "centre_eV": -8.69, "lower_mark_eV": -9.6, "upper_mark_eV": -6.5}, "Ge 4p": {"electrons_per_atom": 1.0, "centre_eV": -5.56, "lower_mark_eV": -7.2, "upper_mark_eV": -3.7}, "O 2p": {"electrons_per_atom": 5.0, "centre_eV": -3.82, "lower_mark_eV": -7.0, "upper_mark_eV": -2.1}}, "shares_within_0.3_eV_of_the_valence_band_top_percent": {"O 2p": 48, "Sn 5s": 40, "Sn 5p": 4, "Hf 5d": 3, "Ge 4p": 1, "the rest": 4}, "shares_within_0.3_eV_of_the_conduction_band_bottom_percent": {"Sn 5p": 43, "Ge 4s": 15, "O 2p": 13, "Hf 5d": 8, "Ge 4p": 4, "Sn 5s": 1, "the rest": 16}, "shares_of_the_highest_filled_state_percent": {"O 2p": 52, "Sn 5s": 39, "Sn 5p": 4, "Hf 5d": 2, "Ge 4p": 1, "the rest": 3}, "shares_of_the_lowest_empty_state_percent": {"Sn 5p": 61, "O 2p": 14, "Ge 4s": 9, "Ge 4p": 4, "the rest": 13}}, "structure": {"cell": {"a": 7.192, "b": 8.66, "c": 4.863, "beta": 100.42}, "sites": [["Hf", "2a", 0, 0, 0], ["Sn", "2a", 0, 0.4011, 0], ["Ge", "4c", 0.2193, 0.6819, 0.4315], ["O", "2b", 0, 0.6144, 0.5], ["O", "4c", 0.1253, 0.1972, 0.2472], ["O", "4c", 0.1869, 0.8484, 0.2246], ["O", "4c", 0.1981, 0.0314, 0.7528]], "relaxed_in": "r²SCAN", "starting_structure": "a calculated one from the Open Quantum Materials Database"}, "ground_state": {"method": "r²SCAN", "program": "our DFT code", "energy_above_hull_meV_per_atom": 90, "magnetic_order": "none"}, "run_times": {"this_property": ["Our DFT code, r²SCAN single point with density of states (11 atoms, 150 k-points, 1,200-point k-mesh for the density of states): 51 s on 16 vCPUs (AMD EPYC)."]}}